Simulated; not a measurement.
{"formula": "LaGaO3", "space_group": "Pnma", "property": "infrared spectrum", "method": {"name": "r²SCAN, from the harmonic vibrations at Γ and the Born charges", "program": "dft", "known_error": "In our tests of r²SCAN on 200 measured infrared and Raman lines of 41 crystals, half of the frequencies were within 1.6% and nine in ten within 7%, soft ones worst, but no intensity was compared with a measurement."}, "notes": ["By symmetry, the optical modes are 7Ag + 5B1g + 7B2g + 5B3g, seen in Raman spectra alone; 9B1u + 7B2u + 9B3u, seen in infrared spectra alone; and 8Au, seen in neither.", "The lines are at their harmonic, transverse frequencies. Stability away from Γ wasn't calculated. Only some are described one by one, mostly the strongest. Intensities are areas, averaged over directions and for a mole of the formula as it's written. A relative one has the largest as 100, and is null where symmetry forbids the line. Brackets give the direction of the field that is absorbed. Only the main shares of the kinetic energy are given. A line with no motion named may still stretch bonds.", "The remaining notes are on the crystal's structure and ground state.", "The gap in r²SCAN is typically 20 to 30% too narrow, by our tests."], "caution": "Some of these results are doubtful; see the notes after them.", "structure": {"cell": {"a": 5.501, "b": 7.782, "c": 5.522}, "sites": [["La", "4c", 0.0203, 0.25, 0.4947], ["Ga", "4a", 0, 0, 0], ["O", "4c", -0.0086, 0.25, 0.9307], ["O", "8d", 0.2261, 0.5371, 0.7267]], "relaxed_in": "r²SCAN", "starting_structure": "a measured one from the Crystallography Open Database"}, "values": {"infrared_active_lines": 25, "strongest_line_cm-1": 280, "its_intensity_km_per_mol": 644, "total_intensity_km_per_mol": 4430, "highest_polar_longitudinal_frequency_cm-1": 656, "lines": [{"frequency_cm-1": 65, "symmetry": "Ag", "relative_intensity": null, "raman_active": true, "kinetic_energy": "La 75%, O 25%"}, {"frequency_cm-1": 149, "symmetry": "B3u (∥ a)", "relative_intensity": 52, "raman_active": false, "kinetic_energy": "La 46%, O 28%, Ga 26%"}, {"frequency_cm-1": 159, "symmetry": "B2u (∥ b)", "relative_intensity": 41, "raman_active": false, "kinetic_energy": "La 44%, Ga 34%, O 22%"}, {"frequency_cm-1": 168, "symmetry": "B1u (∥ c)", "relative_intensity": 40, "raman_active": false, "kinetic_energy": "La 44%, Ga 35%, O 21%"}, {"frequency_cm-1": 266, "symmetry": "B2u (∥ b)", "relative_intensity": 98, "raman_active": false, "kinetic_energy": "Ga 51%, O 49%"}, {"frequency_cm-1": 270, "symmetry": "B1u (∥ c)", "relative_intensity": 82, "raman_active": false, "kinetic_energy": "O 52%, Ga 48%"}, {"frequency_cm-1": 280, "symmetry": "B3u (∥ a)", "relative_intensity": 100, "raman_active": false, "kinetic_energy": "O 63%, Ga 37%"}, {"frequency_cm-1": 309, "symmetry": "B2u (∥ b)", "relative_intensity": 59, "raman_active": false, "kinetic_energy": "O 69%, Ga 31%"}, {"frequency_cm-1": 333, "symmetry": "B1u (∥ c)", "relative_intensity": 48, "raman_active": false, "kinetic_energy": "O 71%, Ga 27%"}, {"frequency_cm-1": 708, "symmetry": "B3g", "relative_intensity": null, "raman_active": true, "kinetic_energy": "O 100%", "motion": "stretches Ga–O"}], "all_absorbing_lines_cm-1": [111, 122, 149, 159, 166, 168, 236, 237, 252, 266, 270, 280, 290, 292, 293, 309, 333, 350, 410, 410, 514, 558, 567, 574, 600], "their_relative_intensities": [0, 7, 52, 41, 3, 40, 3, 2, 35, 98, 82, 100, 2, 35, 0, 59, 48, 22, 0, 1, 3, 2, 22, 16, 14]}, "ground_state": {"method": "r²SCAN", "program": "dft", "energy_above_hull_meV_per_atom": 0, "magnetic_order": "none"}, "notes_on_the_results": {"notes": ["The second strongest line, at 266 cm⁻¹, is 98% as strong as the strongest, so a small error could make them change places.", "The Born charges, as means over directions and each element's atoms, are 4.29 for La, 3.34 for Ga and −2.55 for O."]}, "run_times": {"this_property": ["r²SCAN DFPT Γ-point phonons, permittivity and Born charges with their ground state (20 atoms, 36 k-points, 144-point k-mesh for the field's response in a reduced basis): 3.9 min on 16 vCPUs (AMD EPYC)."]}}